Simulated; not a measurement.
{"material": "amorphous Al₀.₈Dy₀.₂O₁.₅ on Ge", "family": "amorphous insulators on silicon, germanium and other cubic channels", "design": {"channel": "Ge", "host": "Al", "guest": "Dy", "share": 0.2, "nitrogen": 0}, "what": "one periodic stack of amorphous Al₀.₈Dy₀.₂O₁.₅ and Ge(001), with two interfaces", "formula": "Al45Dy11Ge88O100", "method": "A stack is periodic, with two abrupt interfaces on Ge(001), and has no native oxide, interlayer, hydrogen or fixed charge. The insulator has just enough extra anions to take the electrons of the faces' cut bonds. The insulator was melted and quenched between the faces by the learned potential PET-MAD, with every mass set to 25 u, under restraints that keep the channel whole, its back bonds free of anions, the anions apart and the film unpolarised. Then r²SCAN relaxed it for up to about eight steps at one k-point, with the channel's inner planes held, and lined up the two sides by the potentials at their atoms. The insulator's edges are medians over 6 cells of the glass alone, which PET-MAD quenched and r²SCAN relaxed. They are from PBE0 with 1/ε∞ of exact exchange, in one snapshot of PET-MAD's zero-point and 300 K vibrations. The channel's edges are HSE06's at r²SCAN's lattice, with the valence edge raised as spin–orbit coupling raises r²SCAN's. The code is our DFT code, but for the channel's lattice and spin–orbit shift and the glass's ε∞, which are VASP's.", "check_against_measurements": {"summary": "This method failed its check, against internal photoemission from one group on 12 channels and photoemission from seven groups on silicon. Between channels, a change in the insulator's conduction edge over the channel's valence edge was 0.68 eV off (root mean square), where 0.5 was allowed and predicting no change gives 0.70. A change of insulator was 0.69 eV off for electrons, against 0.64, and 0.87 for holes, against 0.92. Without silica, both were about twice as far off as predicting no change. Against internal photoemission, the conduction edges of insulators other than silica lay 0.5 eV too low on silicon, on average, and 0.5 eV too high on germanium. Barriers for holes were 0.7 eV too high on average, and Al₂O₃'s and HfO₂'s on silicon 0.9 to 2.3 eV too high. Nine of the alloy channels weren't compared, SiGe among them. The channel's gap, which the barrier for electrons subtracts, is unchecked, as are the density, the permittivity and the bonds.", "properties": {}}, "known_limit": "Where our DFT code holds a lanthanide's 4f shell in the core, it uses pslibrary's PAW files with an added f projector. That projector was set by agreement with VASP, so a repeat in VASP isn't wholly independent.", "caveats": ["The potential feels no long-range field, and it sets where the ions near the interface end up, and so the interface's dipole. Melting eight pairs again in r²SCAN moved their mean barriers by up to 0.7 eV, and the standard errors leave that out.", "A stack has a gap if r²SCAN gives it over 0.3 eV at its one k-point. The others are averaged in, and the mean is unsound if they are the majority.", "The learned potential treated Dy as Y. DFT has Dy with its 4f shell in the core, so the edges leave out any 4f levels.", "By our own rule, a cell is partly crystallised if its cations' strongest Bragg peak is over half a perfect crystal's. Glassy ones have 0.15 to 0.4 of it, and some lie between.", "The hybrid's gaps of these glasses can miss those of real films by about 2 eV either way. Silica's is 9.9 eV against a measured 8.9 (Afanas'ev and Stesmans, 2000)."], "against_photoemission": "This very pair wasn't compared. In the check's Al₂O₃ on Ge, the insulator's conduction edge over the channel's valence edge is 0.58 eV above one group's measured value, and the barrier for holes is 0.48 eV above what follows from that group's gap of the insulator. This design may miss by another amount.", "this_stack": {"electron_barrier_ev": 2.849, "hole_barrier_ev": 3.356, "r2scan_gap_at_one_k_point_ev": 0.727}, "mean_of_all_stacks": {"electron_barrier_ev": 2.745, "hole_barrier_ev": 3.46, "percent_with_a_gap": 80.0}, "partly_crystallised": false, "strongest_bragg_peak_of_the_cations": 0.259, "mean_atom_of_the_channel_faces": {"bonds_to_insulator_anions": 2.062, "bonds_to_insulator_cations": 0.062, "bonds_along_the_face": 0.0, "share_with_under_four_bonds": 0.0}, "largest_force_left_ev_angstrom": 0.087, "quench_ps": 13.8, "structure_from_learned_potential": {"lattice_angstrom": [[11.361, 0.0, 0.0], [0.0, 11.361, 0.0], [0.0, 0.0, 31.243]], "sites_fractional": [["Ge", 0.0089, 0.973, 0.46], ["Ge", 0.2651, 0.2762, 0.459], ["Ge", 0.9869, 0.5019, 0.4474], ["Ge", 0.2729, 0.7566, 0.4595], ["Ge", 0.4552, 0.9923, 0.4577], ["Ge", 0.773, 0.2755, 0.4609], ["Ge", 0.4798, 0.4768, 0.4638], ["Ge", 0.7261, 0.765, 0.4429], ["Ge", 0.1278, 0.379, 0.409], ["Ge", 0.3579, 0.1288, 0.4101], ["Ge", 0.1271, 0.8577, 0.4105], ["Ge", 0.3795, 0.6173, 0.4115], ["Ge", 0.6214, 0.3729, 0.4141], ["Ge", 0.8752, 0.1127, 0.418], ["Ge", 0.5986, 0.8932, 0.4054], ["Ge", 0.8639, 0.6341, 0.4054], ["Ge", 0.9977, 0.2438, 0.3677], ["Ge", 0.2421, 0.9959, 0.3647], ["Ge", 0.9998, 0.7473, 0.3627], ["Ge", 0.2519, 0.502, 0.364], ["Ge", 0.4981, 0.2466, 0.3664], ["Ge", 0.7477, 0.0048, 0.3659], ["Ge", 0.4935, 0.7476, 0.3633], ["Ge", 0.7436, 0.4962, 0.3645], ["Ge", 0.125, 0.125, 0.3182], ["Ge", 0.375, 0.375, 0.3182], ["Ge", 0.125, 0.625, 0.3182], ["Ge", 0.375, 0.875, 0.3182], ["Ge", 0.625, 0.125, 0.3182], ["Ge", 0.875, 0.375, 0.3182], ["Ge", 0.625, 0.625, 0.3182], ["Ge", 0.875, 0.875, 0.3182], ["Ge", 0.0, 0.0, 0.2727], ["Ge", 0.25, 0.25, 0.2727], ["Ge", 0.0, 0.5, 0.2727], ["Ge", 0.25, 0.75, 0.2727], ["Ge", 0.5, 0.0, 0.2727], ["Ge", 0.75, 0.25, 0.2727], ["Ge", 0.5, 0.5, 0.2727], ["Ge", 0.75, 0.75, 0.2727], ["Ge", 0.125, 0.375, 0.2273], ["Ge", 0.375, 0.125, 0.2273], ["Ge", 0.125, 0.875, 0.2273], ["Ge", 0.375, 0.625, 0.2273], ["Ge", 0.625, 0.375, 0.2273], ["Ge", 0.875, 0.125, 0.2273], ["Ge", 0.625, 0.875, 0.2273], ["Ge", 0.875, 0.625, 0.2273], ["Ge", 0.0, 0.25, 0.1818], ["Ge", 0.25, 0.0, 0.1818], ["Ge", 0.0, 0.75, 0.1818], ["Ge", 0.25, 0.5, 0.1818], ["Ge", 0.5, 0.25, 0.1818], ["Ge", 0.75, 0.0, 0.1818], ["Ge", 0.5, 0.75, 0.1818], ["Ge", 0.75, 0.5, 0.1818], ["Ge", 0.125, 0.125, 0.1364], ["Ge", 0.375, 0.375, 0.1364], ["Ge", 0.125, 0.625, 0.1364], ["Ge", 0.375, 0.875, 0.1364], ["Ge", 0.625, 0.125, 0.1364], ["Ge", 0.875, 0.375, 0.1364], ["Ge", 0.625, 0.625, 0.1364], ["Ge", 0.875, 0.875, 0.1364], ["Ge", 0.0138, 0.9911, 0.0922], ["Ge", 0.2586, 0.2514, 0.0873], ["Ge", 0.0057, 0.4971, 0.0892], ["Ge", 0.2571, 0.7486, 0.086], ["Ge", 0.498, 0.0007, 0.0913], ["Ge", 0.7498, 0.2554, 0.0907], ["Ge", 0.499, 0.4991, 0.0879], ["Ge", 0.7609, 0.7424, 0.0916], ["Ge", 0.1423, 0.39, 0.0411], ["Ge", 0.3953, 0.1317, 0.0408], ["Ge", 0.1329, 0.8771, 0.0397], ["Ge", 0.3892, 0.6279, 0.0367], ["Ge", 0.6288, 0.3787, 0.0423], ["Ge", 0.8932, 0.1304, 0.0549], ["Ge", 0.6324, 0.8738, 0.0531], ["Ge", 0.8928, 0.628, 0.0427], ["Ge", 0.0249, 0.2367, 0.0056], ["Ge", 0.2586, 0.0159, 0.997], ["Ge", 0.0164, 0.7481, 0.99], ["Ge", 0.2391, 0.5364, 0.9883], ["Ge", 0.5235, 0.2523, 0.9886], ["Ge", 0.7713, 0.9988, 0.0167], ["Ge", 0.5543, 0.7407, 0.9985], ["Ge", 0.7499, 0.5155, 0.0005], ["Al", 0.0287, 0.2147, 0.6091], ["O", 0.3499, 0.7231, 0.5869], ["Al", 0.8347, 0.8636, 0.5281], ["Al", 0.9354, 0.5449, 0.8424], ["O", 0.7396, 0.9853, 0.9097], ["Al", 0.3288, 0.357, 0.9246], ["O", 0.9779, 0.0456, 0.6251], ["O", 0.6246, 0.2569, 0.7157], ["O", 0.2121, 0.7041, 0.5101], ["Al", 0.3136, 0.6249, 0.5461], ["O", 0.5489, 0.4168, 0.7826], ["Al", 0.0933, 0.5762, 0.6906], ["Al", 0.7155, 0.1265, 0.9291], ["O", 0.6768, 0.6477, 0.9768], ["Al", 0.0506, 0.3364, 0.7057], ["O", 0.1378, 0.2523, 0.7452], ["O", 0.1644, 0.7126, 0.7105], ["O", 0.4245, 0.4084, 0.6996], ["O", 0.6304, 0.3237, 0.5983], ["O", 0.2655, 0.4851, 0.5661], ["O", 0.2054, 0.5712, 0.6479], ["O", 0.7028, 0.7692, 0.7728], ["O", 0.7743, 0.8766, 0.4769], ["Al", 0.3024, 0.8776, 0.591], ["O", 0.3051, 0.0312, 0.7556], ["Al", 0.6838, 0.9425, 0.8574], ["O", 0.0233, 0.1682, 0.5541], ["O", 0.8454, 0.7088, 0.5365], ["Al", 0.898, 0.344, 0.789], ["O", 0.3408, 0.0729, 0.8407], ["Al", 0.9847, 0.0757, 0.6825], ["O", 0.7226, 0.9433, 0.5585], ["Dy", 0.5134, 0.7759, 0.7599], ["O", 0.7349, 0.1587, 0.7718], ["O", 0.1738, 0.2657, 0.8285], ["Al", 0.4439, 0.8969, 0.9201], ["Dy", 0.8637, 0.4924, 0.6419], ["O", 0.3791, 0.8341, 0.8093], ["Al", 0.7795, 0.1668, 0.8301], ["O", 0.4445, 0.1078, 0.6773], ["Al", 0.657, 0.4633, 0.8242], ["O", 0.123, 0.0693, 0.4756], ["O", 0.7959, 0.2264, 0.8957], ["Dy", 0.0398, 0.7042, 0.5443], ["O", 0.8989, 0.3072, 0.5999], ["Dy", 0.2153, 0.6363, 0.7791], ["Al", 0.2783, 0.3262, 0.5607], ["O", 0.1506, 0.6617, 0.9734], ["Al", 0.2934, 0.2116, 0.8591], ["Al", 0.8199, 0.9959, 0.6016], ["Al", 0.1005, 0.1713, 0.9274], ["O", 0.0147, 0.5392, 0.5856], ["Al", 0.1691, 0.1005, 0.7524], ["O", 0.5597, 0.8347, 0.9532], ["O", 0.5791, 0.2155, 0.9346], ["O", 0.4732, 0.0855, 0.5022], ["Dy", 0.7753, 0.8044, 0.9339], ["O", 0.3464, 0.8842, 0.6483], ["O", 0.7407, 0.6583, 0.63], ["O", 0.5446, 0.6655, 0.8269], ["O", 0.3856, 0.6246, 0.745], ["O", 0.9906, 0.2696, 0.9496], ["O", 0.7627, 0.8317, 0.6926], ["O", 0.5267, 0.9444, 0.7205], ["Al", 0.0291, 0.8935, 0.6201], ["Al", 0.6967, 0.7033, 0.8226], ["Al", 0.75, 0.6508, 0.5743], ["O", 0.526, 0.9702, 0.8798], ["Al", 0.5643, 0.2903, 0.8835], ["Dy", 0.0011, 0.8688, 0.8224], ["O", 0.4077, 0.3445, 0.9717], ["O", 0.0176, 0.6773, 0.8418], ["O", 0.9082, 0.3217, 0.7338], ["O", 0.7993, 0.4161, 0.9629], ["Al", 0.6085, 0.2633, 0.7725], ["O", 0.5985, 0.8853, 0.6329], ["O", 0.3719, 0.3761, 0.4817], ["O", 0.391, 0.2304, 0.5763], ["O", 0.7732, 0.4968, 0.5667], ["Al", 0.5882, 0.8797, 0.5766], ["O", 0.7152, 0.1136, 0.9847], ["Al", 0.2548, 0.9357, 0.8136], ["O", 0.928, 0.2168, 0.8185], ["O", 0.9271, 0.4593, 0.8872], ["O", 0.7379, 0.7944, 0.8645], ["O", 0.258, 0.4918, 0.9343], ["O", 0.3746, 0.7708, 0.9], ["Dy", 0.3433, 0.6905, 0.6681], ["Al", 0.4797, 0.9543, 0.6644], ["Al", 0.7829, 0.2312, 0.7149], ["O", 0.0076, 0.851, 0.6728], ["O", 0.5773, 0.4776, 0.5168], ["O", 0.1453, 0.8355, 0.5921], ["O", 0.0978, 0.0137, 0.7139], ["O", 0.2186, 0.2482, 0.5142], ["O", 0.9835, 0.8954, 0.5101], ["Al", 0.0591, 0.1579, 0.8355], ["O", 0.0248, 0.541, 0.5002], ["O", 0.9016, 0.8651, 0.5901], ["Al", 0.5663, 0.6382, 0.516], ["Al", 0.8975, 0.7692, 0.7018], ["O", 0.8472, 0.0885, 0.7055], ["Dy", 0.9446, 0.3887, 0.5386], ["O", 0.7787, 0.5711, 0.8243], ["Al", 0.6662, 0.389, 0.5495], ["O", 0.2307, 0.2393, 0.9123], ["Al", 0.1395, 0.4729, 0.6122], ["O", 0.8512, 0.8897, 0.9897], ["O", 0.0426, 0.215, 0.6674], ["O", 0.4513, 0.9504, 0.5737], ["Al", 0.399, 0.0881, 0.5519], ["Al", 0.4181, 0.4666, 0.752], ["O", 0.1505, 0.3196, 0.5963], ["Al", 0.1446, 0.1085, 0.5286], ["O", 0.6193, 0.4272, 0.8755], ["O", 0.2784, 0.6337, 0.8439], ["O", 0.49, 0.1586, 0.7784], ["O", 0.2936, 0.4413, 0.7848], ["O", 0.3338, 0.9713, 0.9512], ["O", 0.2524, 0.0273, 0.5579], ["O", 0.0486, 0.0966, 0.8852], ["O", 0.162, 0.8392, 0.7777], ["O", 0.1103, 0.0462, 0.8016], ["O", 0.041, 0.4378, 0.6607], ["Al", 0.7602, 0.2565, 0.6189], ["Al", 0.4073, 0.7204, 0.8482], ["O", 0.9455, 0.8369, 0.7507], ["O", 0.5298, 0.7147, 0.6867], ["Al", 0.4417, 0.0733, 0.7349], ["O", 0.6129, 0.1757, 0.8473], ["O", 0.3704, 0.8702, 0.4779], ["O", 0.7408, 0.1092, 0.6212], ["O", 0.4196, 0.6164, 0.5057], ["O", 0.749, 0.3467, 0.8053], ["O", 0.131, 0.1192, 0.9808], ["O", 0.7532, 0.2911, 0.5184], ["O", 0.1164, 0.4741, 0.7339], ["O", 0.9716, 0.7561, 0.9359], ["O", 0.638, 0.6596, 0.4689], ["Al", 0.6578, 0.7606, 0.6619], ["Al", 0.1574, 0.3734, 0.7834], ["Al", 0.5002, 0.0606, 0.8298], ["O", 0.4082, 0.3068, 0.8774], ["Dy", 0.7477, 0.96, 0.7551], ["Dy", 0.1714, 0.712, 0.8942], ["O", 0.6128, 0.7251, 0.559], ["O", 0.7776, 0.3311, 0.6673], ["O", 0.0094, 0.4436, 0.8047], ["O", 0.8996, 0.3749, 0.4664], ["Al", 0.0954, 0.8546, 0.7259], ["O", 0.9389, 0.6245, 0.6893], ["Al", 0.8704, 0.352, 0.919], ["O", 0.6, 0.9565, 0.806], ["O", 0.1661, 0.8738, 0.8585], ["O", 0.8149, 0.005, 0.828], ["Dy", 0.51, 0.2876, 0.6614]]}, "structure_after_r2scan": {"lattice_angstrom": [[11.361, 0.0, 0.0], [0.0, 11.361, 0.0], [0.0, 0.0, 31.243]], "sites_fractional": [["Ge", 0.0083, 0.966, 0.4585], ["Ge", 0.252, 0.2706, 0.4588], ["Ge", 0.9835, 0.5051, 0.4462], ["Ge", 0.2876, 0.7457, 0.4661], ["Ge", 0.4543, 0.9949, 0.4581], ["Ge", 0.7718, 0.2761, 0.4585], ["Ge", 0.4811, 0.4577, 0.4569], ["Ge", 0.7168, 0.7649, 0.4432], ["Ge", 0.1221, 0.3787, 0.409], ["Ge", 0.3521, 0.1264, 0.4107], ["Ge", 0.1357, 0.8492, 0.4126], ["Ge", 0.3794, 0.613, 0.4128], ["Ge", 0.6261, 0.3648, 0.4099], ["Ge", 0.8736, 0.1078, 0.4188], ["Ge", 0.596, 0.8945, 0.4044], ["Ge", 0.8623, 0.6395, 0.4061], ["Ge", 0.9942, 0.2419, 0.3673], ["Ge", 0.2397, 0.9924, 0.3646], ["Ge", 0.0017, 0.7497, 0.3627], ["Ge", 0.2505, 0.4997, 0.3639], ["Ge", 0.4936, 0.2423, 0.365], ["Ge", 0.7468, 0.0036, 0.365], ["Ge", 0.4916, 0.7458, 0.3632], ["Ge", 0.7457, 0.4992, 0.3637], ["Ge", 0.125, 0.125, 0.3182], ["Ge", 0.375, 0.375, 0.3182], ["Ge", 0.125, 0.625, 0.3182], ["Ge", 0.375, 0.875, 0.3182], ["Ge", 0.625, 0.125, 0.3182], ["Ge", 0.875, 0.375, 0.3182], ["Ge", 0.625, 0.625, 0.3182], ["Ge", 0.875, 0.875, 0.3182], ["Ge", 0.0, 0.0, 0.2727], ["Ge", 0.25, 0.25, 0.2727], ["Ge", 0.0, 0.5, 0.2727], ["Ge", 0.25, 0.75, 0.2727], ["Ge", 0.5, 0.0, 0.2727], ["Ge", 0.75, 0.25, 0.2727], ["Ge", 0.5, 0.5, 0.2727], ["Ge", 0.75, 0.75, 0.2727], ["Ge", 0.125, 0.375, 0.2273], ["Ge", 0.375, 0.125, 0.2273], ["Ge", 0.125, 0.875, 0.2273], ["Ge", 0.375, 0.625, 0.2273], ["Ge", 0.625, 0.375, 0.2273], ["Ge", 0.875, 0.125, 0.2273], ["Ge", 0.625, 0.875, 0.2273], ["Ge", 0.875, 0.625, 0.2273], ["Ge", 0.0, 0.25, 0.1818], ["Ge", 0.25, 0.0, 0.1818], ["Ge", 0.0, 0.75, 0.1818], ["Ge", 0.25, 0.5, 0.1818], ["Ge", 0.5, 0.25, 0.1818], ["Ge", 0.75, 0.0, 0.1818], ["Ge", 0.5, 0.75, 0.1818], ["Ge", 0.75, 0.5, 0.1818], ["Ge", 0.125, 0.125, 0.1364], ["Ge", 0.375, 0.375, 0.1364], ["Ge", 0.125, 0.625, 0.1364], ["Ge", 0.375, 0.875, 0.1364], ["Ge", 0.625, 0.125, 0.1364], ["Ge", 0.875, 0.375, 0.1364], ["Ge", 0.625, 0.625, 0.1364], ["Ge", 0.875, 0.875, 0.1364], ["Ge", 0.0123, 0.992, 0.0925], ["Ge", 0.2579, 0.2516, 0.0874], ["Ge", 0.0044, 0.4974, 0.0894], ["Ge", 0.2546, 0.7483, 0.0864], ["Ge", 0.4969, 0.0002, 0.0917], ["Ge", 0.7485, 0.2556, 0.0911], ["Ge", 0.4976, 0.4976, 0.0883], ["Ge", 0.7593, 0.7435, 0.0919], ["Ge", 0.1378, 0.3859, 0.0406], ["Ge", 0.3896, 0.1272, 0.0406], ["Ge", 0.1267, 0.8735, 0.0397], ["Ge", 0.3843, 0.6251, 0.0369], ["Ge", 0.6239, 0.3747, 0.0421], ["Ge", 0.8887, 0.1285, 0.0551], ["Ge", 0.6303, 0.8739, 0.0531], ["Ge", 0.8878, 0.6265, 0.0427], ["Ge", 0.0207, 0.2311, 0.0061], ["Ge", 0.2512, 0.0112, 0.9977], ["Ge", 0.0116, 0.7429, 0.9904], ["Ge", 0.2334, 0.5326, 0.9884], ["Ge", 0.512, 0.2508, 0.9894], ["Ge", 0.767, 0.999, 0.0166], ["Ge", 0.5491, 0.7392, 0.9999], ["Ge", 0.7444, 0.513, 0.0015], ["Al", 0.0156, 0.2298, 0.6076], ["O", 0.3375, 0.724, 0.592], ["Al", 0.8205, 0.8571, 0.5282], ["Al", 0.9278, 0.5387, 0.8432], ["O", 0.7288, 0.9832, 0.9112], ["Al", 0.3149, 0.3499, 0.9243], ["O", 0.9459, 0.015, 0.6331], ["O", 0.611, 0.2611, 0.7178], ["O", 0.198, 0.7142, 0.5134], ["Al", 0.2993, 0.6334, 0.5494], ["O", 0.524, 0.4134, 0.7839], ["Al", 0.0756, 0.5687, 0.6915], ["Al", 0.7039, 0.125, 0.9301], ["O", 0.6695, 0.6457, 0.9786], ["Al", 0.0321, 0.3304, 0.7043], ["O", 0.1161, 0.241, 0.7438], ["O", 0.1509, 0.6994, 0.714], ["O", 0.4072, 0.4032, 0.6997], ["O", 0.6123, 0.3188, 0.5951], ["O", 0.2531, 0.4895, 0.5653], ["O", 0.1854, 0.5711, 0.648], ["O", 0.6925, 0.7642, 0.7745], ["O", 0.7478, 0.8767, 0.4798], ["Al", 0.2894, 0.8797, 0.594], ["O", 0.2868, 0.0264, 0.7582], ["Al", 0.6724, 0.9392, 0.8591], ["O", 0.0189, 0.1357, 0.5641], ["O", 0.8276, 0.7005, 0.535], ["Al", 0.8753, 0.3453, 0.788], ["O", 0.3289, 0.0644, 0.8411], ["Al", 0.9645, 0.0738, 0.6838], ["O", 0.712, 0.9319, 0.5616], ["Dy", 0.505, 0.7637, 0.7589], ["O", 0.7191, 0.1564, 0.7742], ["O", 0.1576, 0.2552, 0.8272], ["Al", 0.4354, 0.8902, 0.9206], ["Dy", 0.8431, 0.4907, 0.6436], ["O", 0.3756, 0.8216, 0.8097], ["Al", 0.7653, 0.1591, 0.8312], ["O", 0.434, 0.1057, 0.6801], ["Al", 0.6322, 0.4708, 0.8243], ["O", 0.1117, 0.0662, 0.4787], ["O", 0.785, 0.2238, 0.8972], ["Dy", 0.0254, 0.7152, 0.5446], ["O", 0.8832, 0.3129, 0.5951], ["Dy", 0.199, 0.6261, 0.7813], ["Al", 0.2635, 0.3292, 0.5601], ["O", 0.1459, 0.6592, 0.9739], ["Al", 0.278, 0.2039, 0.8584], ["Al", 0.8128, 0.9874, 0.6026], ["Al", 0.0866, 0.1637, 0.9272], ["O", 0.9928, 0.5471, 0.5861], ["Al", 0.1471, 0.0895, 0.7528], ["O", 0.5515, 0.8308, 0.9541], ["O", 0.5677, 0.2142, 0.9356], ["O", 0.4688, 0.0841, 0.504], ["Dy", 0.7671, 0.8026, 0.9356], ["O", 0.3307, 0.8836, 0.6518], ["O", 0.727, 0.659, 0.6298], ["O", 0.542, 0.6447, 0.8275], ["O", 0.3702, 0.6179, 0.7467], ["O", 0.9798, 0.2625, 0.9508], ["O", 0.7492, 0.8255, 0.6948], ["O", 0.5068, 0.9365, 0.7226], ["Al", 0.0132, 0.8775, 0.6236], ["Al", 0.6917, 0.699, 0.8242], ["Al", 0.7296, 0.6534, 0.574], ["O", 0.5154, 0.9675, 0.8813], ["Al", 0.5508, 0.2874, 0.8841], ["Dy", 0.9947, 0.8654, 0.8232], ["O", 0.3932, 0.3381, 0.9718], ["O", 0.0162, 0.6686, 0.842], ["O", 0.8891, 0.3202, 0.7325], ["O", 0.7898, 0.4167, 0.9623], ["Al", 0.5952, 0.2649, 0.7745], ["O", 0.5833, 0.8808, 0.6354], ["O", 0.3662, 0.3678, 0.4773], ["O", 0.3747, 0.2311, 0.5757], ["O", 0.7397, 0.4995, 0.5652], ["Al", 0.5745, 0.8764, 0.5787], ["O", 0.705, 0.1131, 0.9857], ["Al", 0.253, 0.9241, 0.8133], ["O", 0.9074, 0.2217, 0.82], ["O", 0.9256, 0.4507, 0.8877], ["O", 0.7257, 0.7916, 0.8663], ["O", 0.2489, 0.4874, 0.9343], ["O", 0.3709, 0.7622, 0.8998], ["Dy", 0.326, 0.6882, 0.6695], ["Al", 0.4651, 0.9522, 0.6663], ["Al", 0.7652, 0.2301, 0.7143], ["O", 0.9972, 0.8197, 0.6745], ["O", 0.5468, 0.4797, 0.5134], ["O", 0.1342, 0.8348, 0.5946], ["O", 0.0787, 0.0035, 0.7128], ["O", 0.2039, 0.247, 0.5145], ["O", 0.9673, 0.8839, 0.5059], ["Al", 0.0369, 0.1542, 0.8352], ["O", 0.0148, 0.5509, 0.4989], ["O", 0.8983, 0.8548, 0.5859], ["Al", 0.5471, 0.6419, 0.5127], ["Al", 0.8805, 0.7563, 0.7056], ["O", 0.8283, 0.0872, 0.7077], ["Dy", 0.9047, 0.4252, 0.537], ["O", 0.772, 0.5677, 0.8271], ["Al", 0.6364, 0.3887, 0.5464], ["O", 0.2153, 0.234, 0.9115], ["Al", 0.1199, 0.478, 0.6108], ["O", 0.8482, 0.8923, 0.989], ["O", 0.0208, 0.21, 0.6648], ["O", 0.4416, 0.9531, 0.5779], ["Al", 0.3908, 0.0872, 0.553], ["Al", 0.3984, 0.4599, 0.7523], ["O", 0.1354, 0.3269, 0.5949], ["Al", 0.1355, 0.1017, 0.5319], ["O", 0.6038, 0.424, 0.8755], ["O", 0.2736, 0.6233, 0.8448], ["O", 0.4777, 0.1544, 0.78], ["O", 0.2725, 0.4342, 0.7846], ["O", 0.3231, 0.9625, 0.9518], ["O", 0.2473, 0.0209, 0.5584], ["O", 0.0333, 0.0905, 0.8848], ["O", 0.153, 0.8355, 0.7779], ["O", 0.0766, 0.0417, 0.8001], ["O", 0.0213, 0.4331, 0.6589], ["Al", 0.7454, 0.2539, 0.6141], ["Al", 0.4032, 0.7068, 0.8485], ["O", 0.9336, 0.8277, 0.7532], ["O", 0.5172, 0.7048, 0.6877], ["Al", 0.4251, 0.0683, 0.7373], ["O", 0.6026, 0.1715, 0.8493], ["O", 0.3725, 0.8729, 0.4785], ["O", 0.7319, 0.1067, 0.6169], ["O", 0.3982, 0.6496, 0.507], ["O", 0.725, 0.3561, 0.8013], ["O", 0.1231, 0.1135, 0.9807], ["O", 0.7324, 0.3034, 0.514], ["O", 0.1003, 0.4605, 0.7321], ["O", 0.9633, 0.7512, 0.9368], ["O", 0.6277, 0.6556, 0.4671], ["Al", 0.6439, 0.757, 0.6634], ["Al", 0.138, 0.3633, 0.7819], ["Al", 0.4897, 0.0576, 0.831], ["O", 0.3944, 0.2979, 0.8774], ["Dy", 0.7362, 0.9584, 0.7577], ["Dy", 0.1666, 0.7047, 0.8941], ["O", 0.5936, 0.7234, 0.5582], ["O", 0.7572, 0.3233, 0.6641], ["O", 0.9938, 0.4387, 0.8034], ["O", 0.8935, 0.3795, 0.4655], ["Al", 0.0807, 0.8435, 0.7264], ["O", 0.9169, 0.6089, 0.6943], ["Al", 0.8621, 0.3477, 0.9197], ["O", 0.5902, 0.9537, 0.8078], ["O", 0.1618, 0.8678, 0.8581], ["O", 0.8045, 0.0004, 0.8293], ["Dy", 0.5004, 0.2849, 0.6628]]}, "definitions": "The barrier for holes is the channel's valence edge less the insulator's, and that for electrons is the insulator's conduction edge less the channel's. By our own rule, the glass's valence edge passes over one filled level for every 20 anions, which in oxides usually puts it 0.2 to 0.7 eV under the highest, and with nitrogen can put it further. Its conduction edge passes over up to as many empty levels that are spread over fewer than ten atoms.", "run_times": ["r²SCAN and HSE06 on the channel's crystal in our DFT code (8 atoms): 44 s on 16 vCPUs (Intel Xeon).", "melt, quench and vibrations of the glass with PET-MAD, 6 runs (115 atoms): 1,027 to 2,901 s each on 4 vCPUs (AMD EPYC, Intel Xeon).", "r²SCAN relaxation of the glass in our DFT code, 6 runs (115 atoms): 144 to 357 s each on 16 vCPUs (AMD EPYC, Intel Xeon).", "levels of the glass in our DFT code, once with HSE06 and twice with dielectric-dependent PBE0, 6 runs (115 atoms): 161 to 325 s each on 16 vCPUs (AMD EPYC, Intel Xeon).", "melt and quench of the insulator on the channel with PET-MAD, 10 runs (244 atoms): 864 to 1,401 s each on 16 vCPUs (AMD EPYC).", "r²SCAN relaxation of the stack in our DFT code, 10 runs (244 atoms): 256 to 697 s each on 16 vCPUs (AMD EPYC, Intel Xeon)."]}